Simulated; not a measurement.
{"formula": "La3MgO", "space_group": "Imm2", "property": "plasma frequency and Fermi velocity", "method": {"name": "r²SCAN+rVV10", "program": "The DFT code and BoltzTraP2 26.3.1", "known_error": "In our tests on 28 metals, its plasma frequencies missed the measured ones by 13% in the median and were mostly too high, most of all in the magnets Fe and FeSn, at 1.7 and 2.6 times the measured."}, "notes": ["BoltzTraP2 interpolated the bands from 249 irreducible k-points. The sums over the Fermi surface are at 300 K, without spin–orbit coupling. The plasma frequency is Drude's, unscreened. All electrons are taken to have one mean free path λ, which isn't calculated. Correlations that make electrons heavier are left out."], "structure": {"cell": {"a": 4.266, "b": 5.499, "c": 12.25}, "sites": [["La", "2a", 0, 0, 0], ["La", "2a", 0, 0, 0.4379], ["La", "2b", 0, 0.5, 0.2097], ["Mg", "2b", 0, 0.5, 0.7119], ["O", "2b", 0, 0.5, 0.019]], "relaxed_in": "r²SCAN+rVV10", "starting_structure": "a calculated one from the Alexandria database"}, "values": {"plasma_frequency_eV": 2.79, "rms_fermi_velocity_1e5_m_per_s": 2.95, "resistivity_times_mean_free_path_1e-16_ohm_m2": 19.9, "lowest_plasma_frequency_eV": 2.43, "highest_plasma_frequency_eV": 3.09, "resistivity_times_mean_free_path_along_best_axis_1e-16_ohm_m2": 17.1, "resistivity_times_mean_free_path_along_worst_axis_1e-16_ohm_m2": 26.0}, "ground_state": {"method": "r²SCAN+rVV10", "program": "dft", "energy_above_hull_meV_per_atom": 105, "magnetic_order": "none"}, "notes_on_the_results": {"notes": ["The plasma frequency is 3.09 eV along a, 2.82 along b and 2.43 along c, with a root mean square of 2.79. On their own k-mesh, these sums have 0.99 states per eV and atom at the Fermi level.", "The resistivity times λ is 17.1 × 10⁻¹⁶ Ω m² along a, 18.7 along b and 26.0 along c, with a harmonic mean of 19.9.", "The remaining notes are on the crystal's structure and ground state.", "The crystal lies 105 meV per atom above another structure of this formula, one from Alexandria in space group Pm-3m."]}, "run_times": {"this_property": ["r²SCAN+rVV10 single point with band energies (5 atoms, 320 k-points, bands at 98 k-points): 20 s on 4 vCPUs (AMD EPYC).", "r²SCAN+rVV10 single point with band energies, 2 runs (5 atoms, 320 k-points): 11 s (bands at 249 k-points) and 15 s (bands at 320 k-points) on 16 vCPUs (AMD EPYC).", "BoltzTraP2, band interpolation and Boltzmann transport, 2 runs (5 atoms, 4 bands): 3 s (98 irreducible k-points) and 3 s (249 irreducible k-points) on 4 vCPUs (Intel Xeon).", "Together these used 8.7 vCPU-minutes."]}}